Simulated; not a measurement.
{"formula": "In7Te10", "space_group": "R32", "property": "electric field gradients and quadrupole couplings", "method": {"name": "r²SCAN+rVV10", "program": "dft", "known_error": "In our tests on 74 crystals, 83 quadrupole couplings of various elements lay typically 10% from the measured ones, and within 25% four times in five, though small ones can be far off."}, "notes": ["The gradients are for atoms at rest. Vzz is the tensor's principal value of largest size. A coupling is the size of eQVzz/h, for the isotope's tabulated quadrupole moment Q (Stone, IAEA, INDC(NDS)-0833, 2021). A site's number counts its element's sites in the structure's order.", "Spin–orbit coupling is left out, which can move the gradients at and beside In and Te. In our tests it moved some heavy elements' by next to nothing, and Bi's in Bi₂Se₃ by over half.", "The remaining notes are on the crystal's structure and ground state.", "The gap in r²SCAN+rVV10 is typically 20 to 30% too narrow, by our tests.", "With spin–orbit coupling a gap in r²SCAN+rVV10 is usually too narrow, so it needn't be nearer the real one than the gap without."], "caution": "Some of these results are doubtful; see the notes after them.", "structure": {"cell": {"a": 14.998, "c": 19.016}, "sites": [["In", "6c", 0, 0, 0.073], ["In", "18f", -0.001, 0.5789, 0.2512], ["In", "18f", 0.0833, 0.8884, 0.2699], ["Te", "6c", 0, 0, 0.3362], ["Te", "9d", 0.402, 0, 0], ["Te", "9e", 0.8366, 0, 0.5], ["Te", "18f", 0.0297, 0.5642, 0.398], ["Te", "18f", 0.0444, 0.1933, 0.1299]], "relaxed_in": "r²SCAN+rVV10", "starting_structure": "a measured one from the Crystallography Open Database"}, "values": {"sites": {"In1": {"Vzz_1e21_V_per_m2": -11.2, "asymmetry": 0.0, "Vzz_axis": "along c (towards a neighbouring In)", "isotope": "115In", "quadrupole_coupling_size_MHz": 209, "highest_NQR_line_MHz": 34.9}, "In2": {"Vzz_1e21_V_per_m2": -8.11, "asymmetry": 0.84, "Vzz_axis": "towards a neighbouring Te", "isotope": "115In", "quadrupole_coupling_size_MHz": 151, "highest_NQR_line_MHz": 23.7}, "In3": {"Vzz_1e21_V_per_m2": -7.87, "asymmetry": 0.41, "Vzz_axis": "towards a neighbouring Te", "isotope": "115In", "quadrupole_coupling_size_MHz": 147, "highest_NQR_line_MHz": 24.2}, "Te1": {"Vzz_1e21_V_per_m2": -16.1, "asymmetry": 0.0}, "Te2": {"Vzz_1e21_V_per_m2": -56.4, "asymmetry": 0.24}, "Te3": {"Vzz_1e21_V_per_m2": -57.0, "asymmetry": 0.17}, "Te4": {"Vzz_1e21_V_per_m2": -11.5, "asymmetry": 0.13}, "Te5": {"Vzz_1e21_V_per_m2": -16.8, "asymmetry": 0.27}}}, "ground_state": {"method": "r²SCAN+rVV10", "program": "dft", "energy_above_hull_meV_per_atom": 0, "magnetic_order": "none"}, "notes_on_the_results": {"notes": ["By Löwdin's projections, In1's p orbital along the axis of Vzz holds 0.72 electrons, and the two across it 0.55 each on average; In2's p orbital along the axis of Vzz holds 0.61 electrons, and the two across it 0.55 each on average; In3's p orbital along the axis of Vzz holds 0.62 electrons, and the two across it 0.56 each on average. These counts move charge from anions to cations, so they compare only between sites with like neighbours, and to about 0.03 electron. In our tests an imbalance of under 0.2 electron followed the gradient poorly.", "Where the asymmetry is near 1, Vzz's sign and axis say little.", "The remaining notes are on the crystal's structure and ground state.", "The ground state's band edges weren't searched for again with spin–orbit coupling, so its gap with that may be too wide."]}, "run_times": {"this_property": ["r²SCAN+rVV10 single point with electric field gradients (34 atoms, 32 k-points): 38 s on 16 vCPUs (AMD EPYC).", "r²SCAN+rVV10 single point (34 atoms, 32 k-points): 53 s on 16 vCPUs (AMD EPYC).", "Together these used 24 vCPU-minutes."]}}